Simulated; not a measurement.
{"material": "amorphous SiO₂/largely crystalline HfO₂ with an oxide layer of 75% Sr and 25% Nd", "family": "dipole layers between amorphous silica and largely crystalline hafnia", "design": {"dopant": "Nd", "codopant": "Sr", "share": 75}, "added_cations_1e14_per_cm2": {"Nd": 1.81, "Sr": 5.44}, "method": "Learned potentials made this structure. NEP89 quenched the two films, and PET-MAD relaxed them, and then, with every mass set to 25 u, melted the middle of the stack at 5000 K, held it at 3200 K for 4.5 ps, cooled it to 1400 K in 9 ps and then to 100 K, and relaxed it. r²SCAN in our DFT code at 500 eV (PAW, Γ point, dipole correction) then relaxed it for up to 12 steps, towards 0.12 eV/Å. Atoms tagged 0 stayed where the potentials put them, and those tagged 2 moved as one body. The undoped stacks' and crystalline oxides' values were calculated beforehand in our DFT code, with the same PAW files. A threshold shift is the vacuum step of a blank, which is the same stack with a layer of HfO₂, less this stack's. The learned potential is poor for open 4f shells, so it melted La in place of Nd, and only the DFT relaxation tells the two apart. There Nd is trivalent, with its 4f electrons held in the core, so their levels are left out of the gap.", "check_against_measurements": "This method missed its check: for six elements, differences between mean shifts were 0.32 V off, where 0.25 was allowed and predicting no change gives 0.44. That supports a large change's direction, and not its size. The other quantities are unchecked. No measured shift was compared for Nd. Measured with Sr alone, in other stacks: the most negative of five caps of unknown dose (Kirsch et al., Applied Physics Letters, 2008), whose shifts were 0.25 to 0.6 V in size (Sivasubramani et al., VLSI Symposium 2007).", "limits": "There is no silicon channel, gate metal or fixed charge, and the layer was put at the interface by hand. The potentials have no explicit long-range electrostatics. PET-MAD's energies favour large dipoles more than r²SCAN's do, so it probably exaggerates differences between layers. The slab's free faces can set its gap. The melt's height is fixed by an assumed volume for each oxide, which the added thickness mostly repeats.", "note": "This is one small glass. Its step scatters from glass to glass by 0.6 to 1.2 V, depending on the layer, so only the mean of many is a prediction. A state's shares are as our DFT code divides it among the atoms, and another division would give other shares.", "caution": "Some of these results are doubtful; see the notes after them.", "zero_of_the_shifts": "The blank only adds HfO₂ to HfO₂, which should shift nothing, yet its vacuum step lies 0.26 ± 0.05 V from that of the stack with no layer, for an unknown cause. So the zero of these shifts is unsure by about that much, and those from the blank were mostly more negative than the measured ones.", "threshold_shift_of_all_cells_V": {"mean": -0.955, "standard_error": 0.083, "cells": 128, "mean_from_the_stack_with_no_layer": -0.69}, "r2SCAN": {"vacuum_step_hafnia_less_silica_eV": -0.875, "slab_gap_eV": 4.138, "highest_filled_state_shares": {"O": 0.95, "Si": 0.02, "Hf": 0.02, "Sr": 0.02, "Nd": 0.0}, "lowest_empty_state_shares": {"O": 0.55, "Si": 0.03, "Hf": 0.19, "Sr": 0.21, "Nd": 0.01}, "threshold_shift_V": -0.101, "largest_force_left_eV_per_angstrom": 0.215, "dopants": {"Nd": {"effective_coordination_number": 5.02, "oxygen_bond_angstrom": 2.394, "share_of_its_oxygens_on_Si": 0.18, "share_of_its_oxygens_on_Hf": 0.82}, "Sr": {"effective_coordination_number": 5.22, "oxygen_bond_angstrom": 2.509, "share_of_its_oxygens_on_Si": 0.38, "share_of_its_oxygens_on_Hf": 0.62}}, "Si_O_Si_bridges": 45, "oxygens_on_one_Si": 6, "O_O_bonds": 0}, "structure_from_the_learned_potentials": {"cell_angstrom": [10.5, 10.5, 29.0], "elements": "O O O O O O Si O Si Si Si O O O O O Si Si Si O O O O O O Si Si Si O O O Si O O O O Si O O O O Si O O O O Si Si O O Si Si O O Si O O O O O Si Si Si Si O O O Si O O O Si O O Hf O O Hf O Hf O O O Hf O Hf O O O O Hf O Hf Hf Hf Hf O O O O O O Hf O O O Hf O Hf O O O O Hf O O Hf Hf O O O Hf O O Hf O Hf O O O Hf Hf O O O Hf Hf O O O O Hf O O O Sr Sr O Sr O Sr Sr O Nd O Nd O O Sr O O", "tags": "10111001101101000101001001100010000101111001000010001111001111100101010121112212222122111221211121121122211112112222121221122112211122122111222111111111111111111", "positions_angstrom": [[8.011, 2.782, 9.488], [5.072, 6.774, 6.361], [5.223, 6.598, 9.906], [7.645, 4.604, 11.318], [9.802, 6.063, 11.858], [7.881, 7.636, 6.024], [1.552, 8.604, 6.366], [6.108, 8.809, 10.831], [4.542, 5.197, 9.517], [4.148, 9.952, 6.199], [7.742, 1.18, 11.605], [3.801, 4.252, 13.433], [2.979, 3.093, 6.268], [3.096, 2.064, 12.347], [3.766, 5.393, 8.091], [9.77, 1.144, 8.456], [4.413, 2.364, 6.5], [6.011, 9.391, 12.336], [8.202, 1.289, 8.859], [5.745, 4.098, 9.486], [1.189, 4.68, 7.85], [5.832, 3.13, 6.192], [2.056, 10.262, 12.08], [2.469, 7.542, 7.231], [9.342, 5.638, 5.303], [0.854, 6.483, 11.457], [3.386, 0.608, 11.746], [9.357, 4.074, 5.749], [6.7, 7.83, 8.215], [0.802, 9.751, 7.23], [1.122, 6.428, 9.856], [0.252, 5.694, 8.711], [4.373, 0.968, 5.651], [9.897, 6.681, 7.711], [2.63, 5.498, 5.768], [7.886, 7.005, 10.299], [3.447, 0.871, 8.653], [8.985, 1.896, 12.282], [0.725, 9.838, 9.829], [6.462, 2.249, 11.426], [1.661, 5.353, 12.318], [7.42, 2.819, 6.472], [1.883, 1.278, 8.47], [3.585, 4.728, 10.73], [0.444, 3.66, 5.662], [4.423, 2.023, 8.088], [1.805, 4.212, 6.393], [0.62, 0.262, 8.469], [7.15, 0.049, 12.632], [3.784, 10.035, 7.791], [9.432, 7.019, 6.17], [6.34, 7.835, 6.638], [4.582, 10.275, 12.5], [9.571, 4.978, 9.572], [6.463, 7.602, 9.804], [3.936, 6.705, 12.526], [8.34, 2.939, 5.063], [7.462, 1.465, 7.405], [1.795, 2.986, 14.583], [3.773, 0.64, 10.199], [3.228, 2.778, 13.826], [8.677, 5.689, 10.717], [3.362, 5.29, 12.255], [3.541, 6.37, 6.816], [8.438, 3.956, 7.148], [7.836, 0.368, 10.129], [2.795, 9.296, 5.494], [6.887, 3.449, 10.421], [5.598, 9.187, 6.074], [9.9, 9.753, 12.184], [0.24, 7.899, 5.627], [0.732, 9.501, 11.435], [7.685, 3.079, 21.918], [1.144, 1.453, 19.341], [7.28, 6.491, 19.84], [2.635, 9.616, 18.117], [7.684, 10.08, 21.919], [3.846, 1.326, 22.416], [1.208, 4.95, 19.12], [1.181, 6.575, 23.511], [7.728, 1.328, 23.876], [10.213, 6.577, 22.117], [10.212, 3.076, 22.119], [7.648, 3.112, 19.712], [2.475, 4.825, 23.887], [1.181, 3.075, 23.511], [1.02, 7.703, 19.942], [3.637, 1.463, 20.275], [8.951, 1.275, 20.265], [7.728, 4.827, 23.874], [6.435, 3.074, 23.505], [3.523, 8.351, 20.259], [9.098, 4.826, 22.403], [9.836, 1.064, 18.29], [2.362, 3.036, 19.769], [7.494, 10.152, 19.824], [0.035, 1.325, 23.931], [6.78, 5.014, 16.124], [6.474, 1.518, 20.158], [5.288, 1.324, 23.937], [3.418, 2.883, 18.084], [8.444, 6.424, 18.198], [1.181, 10.074, 23.511], [0.034, 4.826, 23.933], [2.434, 6.579, 21.93], [9.143, 8.692, 15.712], [7.962, 3.433, 16.33], [9.01, 4.991, 20.277], [5.028, 1.44, 18.744], [10.211, 10.075, 22.12], [1.716, 9.184, 15.427], [3.431, 6.8, 17.944], [4.959, 10.075, 22.124], [6.435, 6.574, 23.504], [2.476, 1.328, 23.888], [5.288, 8.324, 23.936], [4.515, 8.671, 18.008], [9.098, 1.326, 22.404], [9.029, 3.008, 18.085], [2.433, 3.08, 21.928], [7.686, 6.579, 21.918], [10.219, 6.372, 19.155], [6.424, 4.694, 19.822], [2.476, 8.328, 23.885], [3.847, 8.325, 22.414], [8.475, 8.273, 20.247], [2.717, 6.525, 19.754], [5.288, 4.825, 23.936], [7.727, 8.327, 23.873], [9.542, 4.196, 15.411], [1.742, 9.719, 19.814], [0.318, 8.879, 16.726], [0.034, 8.324, 23.933], [4.959, 3.075, 22.124], [8.096, 0.085, 18.015], [6.435, 10.074, 23.506], [9.099, 8.325, 22.403], [5.958, 7.264, 18.619], [5.602, 9.891, 19.233], [5.421, 8.54, 16.259], [4.96, 6.574, 22.122], [3.846, 4.825, 22.415], [2.433, 10.081, 21.929], [3.591, 4.766, 20.272], [0.058, 0.646, 16.493], [2.446, 1.024, 16.356], [3.332, 8.42, 13.848], [4.177, 1.844, 14.732], [9.439, 0.209, 14.239], [7.64, 1.801, 15.282], [1.082, 4.742, 16.446], [5.019, 4.852, 17.802], [6.4, 2.79, 17.947], [5.926, 0.324, 15.21], [4.676, 0.385, 17.101], [7.367, 7.26, 16.216], [1.258, 7.968, 11.859], [6.017, 8.571, 13.689], [10.21, 3.72, 13.159], [0.384, 6.904, 17.308], [0.049, 9.638, 18.701]]}, "structure_after_r2SCAN": {"cell_angstrom": [10.5, 10.5, 29.0], "elements": "O O O O O O Si O Si Si Si O O O O O Si Si Si O O O O O O Si Si Si O O O Si O O O O Si O O O O Si O O O O Si Si O O Si Si O O Si O O O O O Si Si Si Si O O O Si O O O Si O O Hf O O Hf O Hf O O O Hf O Hf O O O O Hf O Hf Hf Hf Hf O O O O O O Hf O O O Hf O Hf O O O O Hf O O Hf Hf O O O Hf O O Hf O Hf O O O Hf Hf O O O Hf Hf O O O O Hf O O O Sr Sr O Sr O Sr Sr O Nd O Nd O O Sr O O", "tags": "10111001101101000101001001100010000101111001000010001111001111100101010121112212222122111221211121121122211112112222121221122112211122122111222111111111111111111", "positions_angstrom": [[8.052, 2.788, 9.486], [5.072, 6.774, 6.361], [5.156, 6.647, 9.883], [7.692, 4.59, 11.323], [9.827, 6.111, 11.834], [7.881, 7.636, 6.024], [1.552, 8.604, 6.366], [6.033, 8.756, 10.88], [4.551, 5.216, 9.512], [4.148, 9.952, 6.199], [7.503, 1.158, 11.505], [3.716, 4.169, 13.463], [2.979, 3.093, 6.268], [3.168, 2.015, 12.261], [3.766, 5.393, 8.091], [9.77, 1.144, 8.456], [4.413, 2.364, 6.5], [5.806, 9.329, 12.378], [8.202, 1.289, 8.859], [5.823, 4.202, 9.399], [1.189, 4.68, 7.85], [5.832, 3.13, 6.192], [1.761, 10.432, 12.067], [2.469, 7.542, 7.231], [9.342, 5.638, 5.303], [0.884, 6.508, 11.441], [3.236, 0.515, 11.722], [9.357, 4.074, 5.749], [6.7, 7.83, 8.215], [0.802, 9.751, 7.23], [1.142, 6.416, 9.84], [0.252, 5.694, 8.711], [4.373, 0.968, 5.651], [9.897, 6.681, 7.711], [2.63, 5.498, 5.768], [7.841, 6.991, 10.298], [3.447, 0.871, 8.653], [8.82, 1.717, 12.18], [0.71, 9.804, 9.78], [6.334, 2.32, 11.296], [1.702, 5.403, 12.306], [7.42, 2.819, 6.472], [1.883, 1.278, 8.47], [3.652, 4.715, 10.759], [0.444, 3.66, 5.662], [4.423, 2.023, 8.088], [1.805, 4.212, 6.393], [0.62, 0.262, 8.469], [6.8, 0.11, 12.513], [3.784, 10.035, 7.791], [9.432, 7.019, 6.17], [6.34, 7.835, 6.638], [4.272, 9.998, 12.489], [9.569, 4.991, 9.574], [6.426, 7.611, 9.81], [4.044, 6.637, 12.654], [8.34, 2.939, 5.063], [7.462, 1.465, 7.405], [1.586, 2.878, 14.321], [3.711, 0.53, 10.192], [3.106, 2.682, 13.757], [8.686, 5.718, 10.722], [3.401, 5.264, 12.296], [3.541, 6.37, 6.816], [8.438, 3.956, 7.148], [7.657, 0.352, 10.034], [2.795, 9.296, 5.494], [6.908, 3.5, 10.362], [5.598, 9.187, 6.074], [9.669, 9.469, 11.952], [0.24, 7.899, 5.627], [0.607, 9.465, 11.374], [6.694, 2.706, 21.51], [0.162, 1.125, 18.965], [6.367, 6.122, 19.395], [1.585, 9.134, 17.706], [6.693, 9.707, 21.511], [2.855, 0.952, 22.008], [0.3, 4.57, 18.762], [0.189, 6.201, 23.103], [6.737, 0.954, 23.468], [9.221, 6.203, 21.709], [9.22, 2.703, 21.711], [6.684, 2.722, 19.286], [1.484, 4.452, 23.479], [0.19, 2.701, 23.103], [0.088, 7.362, 19.585], [2.613, 1.063, 19.892], [7.986, 0.895, 19.827], [6.737, 4.454, 23.466], [5.444, 2.701, 23.097], [2.602, 7.966, 19.83], [8.107, 4.452, 21.995], [8.926, 0.737, 17.865], [1.382, 2.706, 19.376], [6.596, 9.784, 19.41], [-0.957, 0.952, 23.523], [6.213, 4.792, 15.684], [5.515, 1.13, 19.824], [4.297, 0.951, 23.528], [2.484, 2.565, 17.713], [7.583, 6.115, 17.78], [0.19, 9.701, 23.103], [-0.957, 4.453, 23.525], [1.443, 6.205, 21.521], [8.427, 8.364, 15.539], [7.575, 3.373, 15.883], [8.047, 4.632, 19.868], [4.054, 1.08, 18.457], [9.22, 9.701, 21.712], [0.929, 8.886, 15.0], [2.517, 6.319, 17.507], [3.968, 9.702, 21.716], [5.444, 6.2, 23.096], [1.484, 0.955, 23.48], [4.296, 7.95, 23.528], [3.592, 8.309, 17.658], [8.107, 0.952, 21.996], [8.148, 2.698, 17.741], [1.442, 2.706, 21.52], [6.694, 6.206, 21.51], [9.313, 6.013, 18.772], [5.498, 4.323, 19.3], [1.485, 7.954, 23.477], [2.856, 7.951, 22.006], [7.512, 7.913, 19.845], [1.804, 6.147, 19.355], [4.297, 4.451, 23.528], [6.736, 7.953, 23.465], [9.238, 4.002, 15.106], [0.752, 9.367, 19.446], [-0.339, 8.546, 16.443], [-0.958, 7.95, 23.525], [3.968, 2.702, 21.716], [7.058, -0.192, 17.5], [5.444, 9.7, 23.098], [8.108, 7.952, 21.995], [5.06, 6.897, 18.156], [4.705, 9.479, 18.909], [4.454, 8.186, 15.875], [3.968, 6.201, 21.714], [2.855, 4.451, 22.007], [1.442, 9.708, 21.521], [2.644, 4.397, 19.896], [-0.644, 0.33, 16.187], [1.696, 0.793, 15.89], [2.976, 8.276, 13.888], [3.918, 1.729, 14.759], [8.868, -0.243, 13.973], [7.256, 1.678, 15.017], [0.776, 4.659, 16.215], [4.28, 4.439, 17.211], [5.445, 2.287, 17.542], [5.587, 0.26, 15.534], [3.7, -0.061, 16.879], [6.53, 7.082, 15.785], [1.332, 8.001, 11.794], [6.048, 8.603, 13.768], [10.096, 3.519, 12.922], [-0.358, 6.584, 17.021], [-0.973, 9.324, 18.379]]}, "notes_on_the_results": {"known_limit": "Where our DFT code holds a lanthanide's 4f shell in the core, it uses pslibrary's PAW files with an added f projector. That projector was set by agreement with VASP, so a repeat in VASP isn't wholly independent. "}, "run_times": ["melt and quench of 2 cells with the learned potential PET-MAD, 64 runs (161 atoms): 1,930 to 5,712 s each on 4 vCPUs (AMD EPYC, Intel Xeon).", "r²SCAN relaxation in our DFT code, 128 runs (161 atoms): 146 to 1,354 s each on 16 vCPUs (AMD EPYC, Intel Xeon).", "HSE06 single point in our DFT code, 4 runs (161 atoms): 535 to 1,103 s each on 16 vCPUs (AMD EPYC, Intel Xeon)."]}